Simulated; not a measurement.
{"formula": "Ba6Se5", "space_group": "C2/m", "property": "plasma frequency and Fermi velocity", "method": {"name": "r²SCAN+rVV10", "program": "The DFT code and BoltzTraP2 26.3.1", "known_error": "In our tests on 28 metals, its plasma frequencies missed the measured ones by 13% in the median and were mostly too high, most of all in the magnets Fe and FeSn, at 1.7 and 2.6 times the measured."}, "notes": ["BoltzTraP2 interpolated the bands from 1098 irreducible k-points. The sums over the Fermi surface are at 300 K, without spin–orbit coupling. The plasma frequency is Drude's, unscreened. All electrons are taken to have one mean free path λ, which isn't calculated. Correlations that make electrons heavier are left out.", "These are the figures of the magnetic order that is given, and can change much with that order."], "caution": "The crystal's structure or ground state is in some doubt; see the notes after the results.", "values": {"plasma_frequency_eV": 1.78, "rms_fermi_velocity_1e5_m_per_s": 3.49, "resistivity_times_mean_free_path_1e-16_ohm_m2": 56.6, "lowest_plasma_frequency_eV": 1.58, "highest_plasma_frequency_eV": 2.04, "resistivity_times_mean_free_path_along_best_axis_1e-16_ohm_m2": 42.8, "resistivity_times_mean_free_path_along_worst_axis_1e-16_ohm_m2": 73.1, "spin_polarisation_of_current_percent": -1}, "structure": {"cell": {"a": 8.062, "b": 13.956, "c": 8.06, "beta": 109.45}, "sites": [["Ba", "4i", 0.2443, 0, 0.7546], ["Ba", "8j", 0.245, 0.1703, 0.2463], ["Se", "2a", 0, 0, 0], ["Se", "4g", 0, 0.3341, 0], ["Se", "4h", 0, 0.1668, 0.5]], "relaxed_in": "r²SCAN+rVV10", "starting_structure": "a calculated one from the Alexandria database"}, "ground_state": {"method": "r²SCAN+rVV10", "program": "dft", "energy_above_hull_meV_per_atom": 34, "magnetic_order": "ferromagnetic", "kind_of_order_is_decided_in_this_method": false}, "notes_on_the_results": {"notes": ["The plasma frequency is 2.04 eV at 4° from [101], 1.69 at 4° from [10−1] and 1.58 along b, with a root mean square of 1.78.", "The resistivity times λ is 42.8 × 10⁻¹⁶ Ω m² at 4° from [101], 62.6 at 4° from [10−1] and 73.1 along b, with a harmonic mean of 56.6.", "The mean plasma frequency is 1.25 eV for the majority spin and 1.26 eV for the minority spin, which add in squares. In these sums the two spins have 0.16 and 0.23 states per eV and atom, with root-mean-square velocities of 3.83 and 3.23 × 10⁵ m/s. With one relaxation time, the current's spin polarisation is 1%, in favour of the minority spin.", "The remaining notes are on the crystal's structure and ground state.", "The magnetic order is undecided, since no order with opposed spins was tried. DFT often gives a metal weak moments that the real one lacks, so this one's may not be real."]}, "run_times": {"this_property": ["r²SCAN+rVV10 single point with band energies, 8 runs (11 atoms, 6×6×6 k-mesh, spin-polarised): from 46 s (bands at 150 k-points) to 1.9 min (bands at 549 k-points) on 16 vCPUs (AMD EPYC), summing to 9.4 min.", "BoltzTraP2, band interpolation and Boltzmann transport, 4 runs (11 atoms, 7 bands): from 2 s (60 irreducible k-points) to 5 s (1,098 irreducible k-points) on 4 vCPUs (AMD EPYC), summing to 13 s.", "Together these used 2.5 vCPU-hours."]}}